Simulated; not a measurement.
{"formula": "Ba4IrAuBr2", "space_group": "P2/m", "property": "band gap", "method": {"name": "HSE06, without phonons or spin–orbit coupling", "program": "dft", "known_error": "In our tests HSE06 closed several narrow gaps, of up to 0.3 eV, and an optical one of 0.75 eV. A zero can also be false where the real crystal has a lower symmetry."}, "notes": ["The calculation keeps the crystal's symmetry, so it could miss a gap that needs orbitals or charges to order, or atoms to pair."], "values": {"band_gap_eV": 0.0, "band_gap_with_spin_orbit_eV": null}, "structure": {"cell": {"a": 7.807, "b": 4.498, "c": 8.532, "beta": 107.2}, "sites": [["Ba", "2m", 0.241, 0, 0.7805], ["Ba", "2n", 0.2239, 0.5, 0.2128], ["Ir", "1a", 0, 0, 0], ["Au", "1e", 0.5, 0.5, 0], ["Br", "1f", 0, 0.5, 0.5], ["Br", "1g", 0.5, 0, 0.5]], "relaxed_in": "r²SCAN+rVV10", "starting_structure": "a calculated one from the Alexandria database"}, "ground_state": {"method": "r²SCAN+rVV10", "program": "dft", "energy_above_hull_meV_per_atom": 28, "band_gap_eV": 0.0, "band_gap_with_spin_orbit_eV": 0.0, "magnetic_order": "none"}, "notes_on_the_results": {"notes": ["HSE06 with spin–orbit coupling wasn't run, since so plain a metal would have no gap with it either."]}, "run_times": {"this_property": ["HSE06 single point with band energies (8 atoms, 54 k-points, bands at 12 k-points): 35 s on 16 vCPUs (Intel Xeon).", "HSE06 single point (8 atoms, 54 k-points): 22 s on 16 vCPUs (Intel Xeon).", "Together these used 15 vCPU-minutes."]}}